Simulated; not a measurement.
{"formula": "Ba2CaAl2P4", "space_group": "C2/m", "property": "point defect", "of": {"defect": "P vacancy", "site": ["P", "4i", 0.4723, 0, 0.2469]}, "method": {"name": "HSE06 supercell at one k-point, with the atoms held where r²SCAN+rVV10 left them after a search in PBEsol, and corrected for its size", "program": "VASP 6.6.1, with our DFT code for the band gap and the permittivities, and pydefect 0.10.1 for the correction", "known_error": "Seven anion vacancies' levels were 0.5 eV from measured ones on average."}, "notes": ["A shallow level's depth isn't the hybrid's own, since the model takes its mass and permittivity from the study in r²SCAN."], "caution": "Some of these results are doubtful; see the notes after them.", "structure": {"cell": {"a": 15.568, "b": 4.015, "c": 7.581, "beta": 109.69}, "sites": [["Ba", "4i", 0.1233, 0, 0.5421], ["Ca", "2a", 0, 0, 0], ["Al", "4i", 0.329, 0, 0.0229], ["P", "4i", 0.2109, 0, 0.1747], ["P", "4i", 0.4723, 0, 0.2469]], "relaxed_in": "r²SCAN+rVV10", "starting_structure": "a calculated one from the Alexandria database"}, "values": {"host_band_gap_eV": 1.01, "stable_charges": [1, 0], "further_charges_may_be_stable": true, "transition_levels": [{"charges": "+1/0", "above_valence_band_eV": 1.0, "below_conduction_band_eV": 0.02, "kind": "shallow donor"}]}, "ground_state": {"method": "r²SCAN+rVV10", "program": "our DFT code", "energy_above_hull_meV_per_atom": 6, "magnetic_order": "none"}, "notes_on_the_results": {"notes": ["Charges from +3 to +1 were calculated, in a supercell of 54 atoms whose images lie 10.7 Å apart. There, at one mean-value k-point, away from Γ, VASP relaxed five defect structures with PBEsol, and then, with r²SCAN+rVV10, the best at each charge that the defect held. A relaxation stops, often at its first step in the second functional, once it is predicted to gain under 4 meV more in the first or 8 meV in the second, and that gain is counted. One that runs out of steps may have up to 50 meV left. The size correction (after Kumagai and Oba) uses a static permittivity of 14.5 to 17.1 by axis. Of two sites it is on the one that is lowest at a charge of +3, by 1.27 eV in PBEsol. Its other charges were started only there, and on another site its levels may differ.", "VASP then ran HSE06 on two of the defect's structures and on the perfect cell, with the atoms held. Those are the states that were stable in r²SCAN or might become so, and the hybrid hasn't tested any other charge. The valence-band top is the perfect cell's highest level, moved by r²SCAN's step from its k-point to the true top, and the gap of 1.0 eV is HSE06's by our DFT code.", "As the Fermi level rises through the gap, the defect's charge goes from +1 to 0. (+1/0) is shallow: no supercell had that charge, and a hydrogen-like model with a calculated band mass of 0.34 free-electron masses binds it by roughly 0.018 eV. No negative state was found to be stable in the gap.", "Counting from the valence-band top, the study from r²SCAN+rVV10's energies, in the same gap, has (+2/+1) at 0.02 eV; (+1/0) shallow, about 0.018 eV from the conduction-band bottom by a hydrogen-like model.", "At a charge of +1, its nearest Al (at first 2.30 Å away) moves about 0.2 Å inwards.", "No run was made at a charge of 0, so a deeper state there isn't ruled out. No run was made at a negative charge, since the search stops where PBEsol shows no level of the defect's own for more electrons, so such a state isn't ruled out.", "The remaining notes are on the crystal's structure and ground state.", "At its size, the gap in r²SCAN+rVV10 is typically 20 to 40% too narrow, by our tests, and can be under half the real one."]}, "run_times": {"this_property": ["Our DFT code, r²SCAN single point, 2 runs (9 atoms): 9 s (48 k-points) and 17 s (200 k-points) on 4 vCPUs (AMD EPYC).", "Our DFT code, r²SCAN single point with band energies (9 atoms, 108 k-points, bands at 179 k-points): 9 s on 16 vCPUs (AMD EPYC).", "Our DFT code, r²SCAN single point with band energies, 2 runs (9 atoms, 108 k-points): 12 s (bands at 37 k-points) and 20 s (bands at 32 k-points) on 4 vCPUs (AMD EPYC).", "Our DFT code, HSE06 single point with band energies (9 atoms, 80 k-points, bands at 3 k-points): 2.0 min on 16 vCPUs (AMD EPYC).", "Our DFT code, r²SCAN single point with band energies (9 atoms, 96 k-points, bands at 4 k-points): 12 s on 4 vCPUs (AMD EPYC).", "Our DFT code, r²SCAN DFPT Γ-point phonons, permittivity and Born charges with their ground state (9 atoms, 200 k-points, 945-point k-mesh for the density and further k-points of its own for the field's response): 1.7 min on 16 vCPUs (AMD EPYC).", "pydefect, finite-size charge corrections, 9 runs: 2 to 3 s each on 4 vCPUs, summing to 23 s.", "Its runs, timed or not, include those on the perfect crystal, and the semilocal search for the defect's structures."]}}